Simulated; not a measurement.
{"formula": "CaY5Au6", "space_group": "Cmmm", "property": "plasma frequency and Fermi velocity", "method": {"name": "r²SCAN", "program": "The DFT code and BoltzTraP2 26.3.1", "known_error": "In our tests on 28 metals, its plasma frequencies missed the measured ones by 13% in the median and were mostly too high, most of all in the magnets Fe and FeSn, at 1.7 and 2.6 times the measured."}, "notes": ["BoltzTraP2 interpolated the bands from 2290 irreducible k-points. The sums over the Fermi surface are at 300 K, without spin–orbit coupling. The plasma frequency is Drude's, unscreened. All electrons are taken to have one mean free path λ, which isn't calculated. Correlations that make electrons heavier are left out."], "structure": {"cell": {"a": 5.064, "b": 15.2, "c": 7.197}, "sites": [["Ca", "2a", 0, 0, 0], ["Y", "2d", 0, 0, 0.5], ["Y", "4i", 0, 0.3359, 0], ["Y", "4j", 0, 0.3339, 0.5], ["Au", "4l", 0, 0.5, 0.2626], ["Au", "8n", 0, 0.1719, 0.2522]], "relaxed_in": "r²SCAN", "starting_structure": "a calculated one from the Alexandria database"}, "values": {"plasma_frequency_eV": 4.68, "rms_fermi_velocity_1e5_m_per_s": 6.0, "resistivity_times_mean_free_path_1e-16_ohm_m2": 14.5, "lowest_plasma_frequency_eV": 4.4, "highest_plasma_frequency_eV": 4.99, "resistivity_times_mean_free_path_along_best_axis_1e-16_ohm_m2": 13.2, "resistivity_times_mean_free_path_along_worst_axis_1e-16_ohm_m2": 16.0}, "ground_state": {"method": "r²SCAN", "program": "dft", "energy_above_hull_meV_per_atom": 35, "magnetic_order": "none"}, "notes_on_the_results": {"notes": ["The plasma frequency is 4.99 eV along c, 4.62 along a and 4.40 along b, with a root mean square of 4.68. On their own k-mesh, these sums have 0.54 states per eV and atom at the Fermi level.", "The resistivity times λ is 13.2 × 10⁻¹⁶ Ω m² along c, 14.4 along a and 16.0 along b, with a harmonic mean of 14.5."]}, "run_times": {"this_property": ["r²SCAN single point with band energies, 11 runs (12 atoms, 160 k-points): from 7 s (bands at 60 k-points) to 65 s (bands at 764 k-points) on 16 vCPUs (AMD EPYC), summing to 5.0 min.", "BoltzTraP2, band interpolation and Boltzmann transport, 5 runs (12 atoms, 9 bands): from 5 s (60 irreducible k-points) to 30 s (2,290 irreducible k-points) on 4 vCPUs (AMD EPYC), summing to 57 s.", "Together these used 84 vCPU-minutes."]}}